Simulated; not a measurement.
{"material": "amorphous SiO₂/largely crystalline HfO₂ with an oxide layer of 75% La and 25% Sn", "family": "dipole layers between amorphous silica and largely crystalline hafnia", "design": {"dopant": "Sn", "codopant": "La", "share": 75}, "added_cations_1e14_per_cm2": {"La": 5.44, "Sn": 1.81}, "method": "Learned potentials made this structure. NEP89 quenched the two films, and PET-MAD relaxed them, and then, with every mass set to 25 u, melted the middle of the stack at 5000 K, held it at 3200 K for 4.5 ps, cooled it to 1400 K in 9 ps and then to 100 K, and relaxed it. r²SCAN at 500 eV (PAW, Γ point, dipole correction) then relaxed it for up to 12 steps, towards 0.12 eV/Å. Atoms tagged 0 stayed where the potentials put them, and those tagged 2 moved as one body. The undoped stacks' and crystalline oxides' values were calculated beforehand in the DFT code, with the same PAW files. A threshold shift is the vacuum step of a blank, which is the same stack with a layer of HfO₂, less this stack's.", "check_against_measurements": "This method missed its check: for six elements, differences between mean shifts were 0.32 V off, where 0.25 was allowed and predicting no change gives 0.44. That supports a large change's direction, and not its size. The other quantities are unchecked. No measured shift was compared for Sn.", "limits": "There is no silicon channel, gate metal or fixed charge, and the layer was put at the interface by hand. The potentials have no explicit long-range electrostatics. PET-MAD's energies favour large dipoles more than r²SCAN's do, so it probably exaggerates differences between layers. The slab's free faces can set its gap. The melt's height is fixed by an assumed volume for each oxide, which the added thickness mostly repeats.", "note": "This is one small glass. Its step scatters from glass to glass by 0.6 to 1.2 V, depending on the layer, so only the mean of many is a prediction. A state's shares are as the DFT code divides it among the atoms, and another division would give other shares.", "zero_of_the_shifts": "The blank only adds HfO₂ to HfO₂, which should shift nothing, yet its vacuum step lies 0.26 ± 0.05 V from that of the stack with no layer, for an unknown cause. So the zero of these shifts is unsure by about that much, and those from the blank were mostly more negative than the measured ones.", "threshold_shift_of_all_cells_V": {"mean": -0.511, "standard_error": 0.065, "cells": 123, "mean_from_the_stack_with_no_layer": -0.237}, "left_out_of_the_mean_because": "the gap was under 0.2 eV", "r2SCAN": {"vacuum_step_hafnia_less_silica_eV": -0.811, "slab_gap_eV": 0.015, "highest_filled_state_shares": {"O": 0.67, "Si": 0.01, "Hf": 0.02, "La": 0.01, "Sn": 0.3}, "lowest_empty_state_shares": {"O": 0.94, "Si": 0.0, "Hf": 0.03, "La": 0.01, "Sn": 0.02}, "threshold_shift_V": -0.782, "largest_force_left_eV_per_angstrom": 0.145, "dopants": {"La": {"effective_coordination_number": 5.76, "oxygen_bond_angstrom": 2.447, "share_of_its_oxygens_on_Si": 0.48, "share_of_its_oxygens_on_Hf": 0.48}, "Sn": {"effective_coordination_number": 4.43, "oxygen_bond_angstrom": 2.074, "share_of_its_oxygens_on_Si": 0.56, "share_of_its_oxygens_on_Hf": 0.33}}, "Si_O_Si_bridges": 40, "oxygens_on_one_Si": 17, "O_O_bonds": 0}, "structure_from_the_learned_potentials": {"cell_angstrom": [10.5, 10.5, 30.0], "elements": "O O O Si O O Si O O Si Si Si O O Si Si O Si O Si O Si Si Si O O Si O Si O O O Si Si O O Si O O Si O O Si O O O O O O O O O O Si O Si Si O O Si O O O O O O O O Si O O O O O O O Hf Hf Hf Hf Hf Hf O Hf O Hf O O O O Hf O Hf O O O Hf O O Hf O O O O O O Hf Hf O O O O Hf Hf O O O O O O O O O O Hf O O O O O Hf Hf Hf Hf O Hf O Hf O O O O O Hf La La O O O O O La O Sn O Sn La O La O O O O O La", "tags": "100100001000001110111101111100100010100001000010111100110001100001110101211222212111111212221122221122111111212121212111212221212211222212121221111111111111111111111", "positions_angstrom": [[2.664, 7.768, 14.832], [1.394, 6.51, 7.677], [8.62, 4.161, 5.419], [10.344, 7.572, 11.402], [8.257, 10.079, 8.959], [5.277, 7.773, 5.891], [3.845, 8.242, 6.459], [9.301, 0.424, 6.858], [4.99, 8.716, 9.961], [4.896, 7.31, 9.17], [1.675, 0.043, 9.045], [8.517, 4.153, 8.547], [9.757, 8.275, 7.591], [2.667, 0.768, 8.008], [8.354, 10.094, 10.603], [7.324, 2.369, 11.396], [5.218, 8.1, 12.551], [6.628, 7.547, 6.745], [4.296, 6.145, 10.062], [3.401, 1.09, 11.273], [4.008, 2.068, 10.129], [7.969, 4.278, 17.11], [4.367, 3.67, 6.462], [5.385, 9.206, 11.385], [6.946, 9.645, 11.346], [9.547, 6.13, 11.827], [8.237, 5.307, 11.37], [10.477, 7.996, 13.135], [2.022, 5.938, 6.294], [6.277, 7.185, 8.312], [8.401, 1.165, 11.053], [3.202, 4.806, 6.328], [3.911, 0.792, 6.997], [8.727, 9.536, 7.509], [6.469, 2.578, 9.948], [3.847, 7.892, 8.063], [10.157, 6.126, 16.076], [3.892, 2.138, 6.039], [4.679, 3.568, 8.051], [0.535, 7.675, 8.397], [0.061, 2.708, 6.588], [8.136, 3.749, 11.858], [7.195, 4.681, 6.09], [7.486, 8.92, 6.677], [1.434, 8.998, 8.641], [0.747, 5.16, 5.577], [2.865, 1.957, 12.512], [3.81, 9.864, 6.217], [10.471, 7.096, 9.766], [9.49, 9.022, 11.065], [9.486, 4.856, 16.869], [5.776, 5.978, 14.176], [7.202, 4.192, 7.628], [10.064, 4.243, 6.239], [7.765, 3.066, 16.071], [6.36, 7.022, 13.133], [5.148, 2.332, 8.98], [7.341, 6.294, 6.029], [0.371, 0.977, 8.844], [4.739, 0.506, 16.468], [2.228, 0.206, 10.556], [2.702, 7.331, 5.705], [9.688, 4.899, 7.69], [8.979, 2.593, 8.664], [5.714, 4.137, 5.612], [7.385, 8.099, 13.781], [6.968, 6.2, 11.844], [8.228, 5.105, 9.776], [9.943, 1.676, 7.712], [8.782, 0.159, 13.721], [5.21, 1.019, 7.993], [4.515, 0.007, 11.84], [10.014, 0.772, 24.581], [8.187, 6.714, 18.835], [0.902, 2.592, 15.022], [1.264, 3.165, 22.565], [3.017, 4.582, 23.046], [1.264, 1.919, 24.152], [8.27, 7.164, 24.156], [10.433, 5.857, 19.086], [6.516, 4.583, 23.045], [2.224, 3.327, 13.81], [3.122, 0.57, 16.642], [8.249, 8.112, 20.415], [4.811, 6.763, 18.959], [6.638, 0.317, 19.193], [9.95, 4.408, 20.822], [8.276, 8.413, 22.573], [8.323, 9.498, 18.893], [1.266, 5.692, 22.765], [10.017, 9.828, 23.059], [1.268, 8.414, 22.572], [1.3, 3.207, 20.445], [3.015, 4.279, 21.019], [10.02, 8.46, 24.535], [3.016, 8.462, 24.529], [8.266, 1.917, 24.151], [3.014, 3.215, 24.521], [0.582, 5.614, 14.854], [4.558, 3.024, 20.343], [10.015, 3.213, 24.526], [4.765, 0.444, 22.762], [9.999, 9.659, 20.96], [2.406, 5.053, 12.769], [6.532, 9.626, 20.943], [6.544, 7.032, 20.786], [4.93, 8.232, 20.307], [6.355, 5.546, 19.25], [4.768, 5.696, 22.757], [1.031, 4.133, 18.715], [6.513, 3.213, 24.516], [4.99, 4.037, 18.802], [3.014, 9.83, 23.055], [8.248, 2.931, 20.399], [3.021, 6.019, 24.574], [6.599, 4.345, 20.927], [8.268, 0.44, 22.766], [3.479, 3.637, 15.216], [9.986, 7.145, 20.625], [3.106, 9.152, 20.847], [3.015, 0.774, 24.577], [6.738, 5.333, 16.954], [1.263, 0.442, 22.768], [4.763, 3.17, 22.562], [6.515, 9.831, 23.054], [6.316, 1.85, 20.495], [6.517, 6.02, 24.573], [5.132, 9.508, 15.934], [8.271, 3.165, 22.564], [8.268, 5.693, 22.762], [1.631, 6.793, 13.614], [9.986, 0.326, 19.174], [4.764, 1.92, 24.146], [4.769, 7.166, 24.152], [10.016, 6.018, 24.578], [10.017, 4.58, 23.05], [0.322, 1.343, 17.625], [1.267, 7.165, 24.157], [10.201, 1.871, 20.491], [6.518, 8.462, 24.526], [1.662, 6.71, 19.564], [4.767, 8.418, 22.57], [6.513, 0.773, 24.575], [1.233, 8.377, 20.456], [6.467, 10.481, 13.96], [2.036, 8.896, 16.708], [5.26, 1.491, 15.262], [7.892, 9.719, 15.933], [6.422, 2.102, 12.708], [5.578, 9.147, 18.658], [0.496, 6.81, 17.273], [9.553, 1.315, 15.657], [7.998, 4.045, 18.731], [9.22, 8.841, 14.521], [0.237, 9.629, 15.578], [2.346, 5.477, 10.551], [2.23, 2.647, 17.209], [8.974, 7.112, 15.604], [6.781, 7.974, 16.842], [1.547, 7.268, 11.559], [5.423, 1.118, 17.813], [8.282, 1.492, 18.897], [0.964, 9.453, 18.802], [2.84, 2.109, 19.657], [5.793, 3.749, 14.822]]}, "structure_after_r2SCAN": {"cell_angstrom": [10.5, 10.5, 30.0], "elements": "O O O Si O O Si O O Si Si Si O O Si Si O Si O Si O Si Si Si O O Si O Si O O O Si Si O O Si O O Si O O Si O O O O O O O O O O Si O Si Si O O Si O O O O O O O O Si O O O O O O O Hf Hf Hf Hf Hf Hf O Hf O Hf O O O O Hf O Hf O O O Hf O O Hf O O O O O O Hf Hf O O O O Hf Hf O O O O O O O O O O Hf O O O O O Hf Hf Hf Hf O Hf O Hf O O O O O Hf La La O O O O O La O Sn O Sn La O La O O O O O La", "tags": "100100001000001110111101111100100010100001000010111100110001100001110101211222212111111212221122221122111111212121212111212221212211222212121221111111111111111111111", "positions_angstrom": [[3.061, 7.507, 14.521], [1.394, 6.51, 7.677], [8.62, 4.161, 5.419], [10.425, 7.489, 11.323], [8.257, 10.079, 8.959], [5.277, 7.773, 5.891], [3.845, 8.242, 6.459], [9.301, 0.424, 6.858], [4.939, 8.601, 10.114], [4.896, 7.31, 9.17], [1.675, 0.043, 9.045], [8.517, 4.153, 8.547], [9.757, 8.275, 7.591], [2.667, 0.768, 8.008], [8.42, 10.032, 10.584], [7.397, 2.321, 11.344], [5.464, 8.103, 12.697], [6.628, 7.547, 6.745], [4.363, 6.04, 9.975], [3.433, 1.06, 11.286], [4.036, 2.062, 10.15], [8.578, 3.792, 16.892], [4.367, 3.67, 6.462], [5.441, 9.174, 11.475], [7.004, 9.6, 11.325], [9.598, 6.084, 11.812], [8.296, 5.25, 11.368], [10.776, 7.874, 13.006], [2.022, 5.938, 6.294], [6.277, 7.185, 8.312], [8.473, 1.092, 11.1], [3.202, 4.806, 6.328], [3.911, 0.792, 6.997], [8.727, 9.536, 7.509], [6.504, 2.538, 9.94], [3.847, 7.892, 8.063], [10.706, 5.673, 15.873], [3.892, 2.138, 6.039], [4.679, 3.568, 8.051], [0.535, 7.675, 8.397], [0.061, 2.708, 6.588], [8.248, 3.676, 11.806], [7.195, 4.681, 6.09], [7.486, 8.92, 6.677], [1.434, 8.998, 8.641], [0.747, 5.16, 5.577], [2.876, 1.948, 12.5], [3.81, 9.864, 6.217], [10.402, 7.052, 9.711], [9.552, 8.97, 11.073], [10.088, 4.335, 16.581], [6.165, 6.087, 14.472], [7.202, 4.192, 7.628], [10.064, 4.243, 6.239], [8.257, 2.64, 15.819], [6.604, 7.007, 13.235], [5.148, 2.332, 8.98], [7.341, 6.294, 6.029], [0.371, 0.977, 8.844], [5.357, 0.141, 16.466], [2.266, 0.178, 10.549], [2.702, 7.331, 5.705], [9.688, 4.899, 7.69], [8.979, 2.593, 8.664], [5.714, 4.137, 5.612], [7.771, 8.008, 13.756], [7.012, 6.048, 11.974], [8.197, 5.105, 9.777], [9.943, 1.676, 7.712], [9.224, -0.04, 13.865], [5.21, 1.019, 7.993], [4.561, -0.018, 11.866], [10.828, 0.174, 24.44], [9.078, 6.046, 18.799], [1.428, 2.337, 15.149], [2.078, 2.567, 22.425], [3.831, 3.985, 22.906], [2.078, 1.322, 24.012], [9.084, 6.567, 24.016], [11.231, 5.312, 18.932], [7.33, 3.986, 22.905], [2.421, 3.367, 13.826], [3.772, 0.09, 16.742], [9.109, 7.496, 20.314], [5.748, 6.373, 18.625], [7.502, -0.248, 19.039], [10.723, 3.835, 20.64], [9.09, 7.816, 22.433], [9.142, 8.916, 18.847], [2.08, 5.095, 22.625], [10.831, 9.231, 22.918], [2.082, 7.816, 22.432], [2.092, 2.621, 20.315], [3.814, 3.702, 20.868], [10.834, 7.863, 24.395], [3.83, 7.865, 24.388], [9.08, 1.32, 24.01], [3.828, 2.617, 24.381], [1.097, 5.195, 14.555], [5.351, 2.456, 20.213], [10.829, 2.616, 24.386], [5.579, -0.154, 22.622], [10.822, 9.051, 20.837], [2.752, 4.961, 12.459], [7.285, 9.059, 20.76], [7.313, 6.479, 20.625], [5.738, 7.746, 20.21], [7.227, 5.019, 19.139], [5.582, 5.099, 22.617], [1.773, 3.573, 18.574], [7.327, 2.616, 24.376], [5.714, 3.62, 18.716], [3.828, 9.233, 22.915], [9.06, 2.394, 20.237], [3.835, 5.422, 24.434], [7.448, 3.783, 20.772], [9.082, -0.157, 22.626], [3.918, 3.553, 14.994], [10.854, 6.546, 20.524], [3.926, 8.578, 20.706], [3.829, 0.176, 24.437], [7.398, 4.901, 16.816], [2.077, -0.156, 22.628], [5.577, 2.573, 22.422], [7.329, 9.234, 22.914], [7.173, 1.292, 20.31], [7.331, 5.423, 24.433], [5.742, 9.245, 15.718], [9.085, 2.567, 22.424], [9.082, 5.096, 22.622], [1.932, 6.641, 13.339], [10.798, -0.252, 19.103], [5.578, 1.322, 24.006], [5.583, 6.569, 24.012], [10.83, 5.421, 24.438], [10.831, 3.982, 22.91], [1.167, 0.798, 17.597], [2.081, 6.568, 24.017], [10.973, 1.297, 20.394], [7.332, 7.865, 24.386], [2.489, 6.166, 19.319], [5.581, 7.821, 22.43], [7.327, 0.176, 24.435], [2.061, 7.775, 20.327], [6.955, 10.426, 13.898], [2.596, 8.518, 16.544], [5.699, 1.336, 15.391], [8.455, 9.37, 16.043], [6.538, 2.06, 12.693], [6.232, 8.675, 18.45], [1.127, 6.283, 17.041], [10.149, 0.984, 15.87], [8.656, 3.445, 18.488], [9.654, 8.568, 14.543], [0.744, 9.263, 15.527], [2.498, 5.348, 10.391], [2.98, 2.254, 17.051], [9.527, 6.685, 15.416], [7.117, 7.422, 16.503], [1.666, 7.112, 11.306], [6.139, 0.598, 17.815], [9.124, 0.937, 18.657], [1.738, 8.862, 18.696], [3.644, 1.562, 19.53], [6.222, 3.595, 14.7]]}, "run_times": ["melt and quench of 2 cells with the learned potential PET-MAD, 64 runs (165 atoms): 2,073 to 5,273 s each on 4 vCPUs (AMD EPYC, Intel Xeon).", "r²SCAN relaxation, 128 runs (165 atoms): 131 to 2,076 s each on 16 vCPUs (AMD EPYC, Intel Xeon).", "HSE06 single point, 4 runs (165 atoms): 405 to 463 s each on 16 vCPUs (AMD EPYC)."]}